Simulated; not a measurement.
{"formula": "Nb4H3Se2S6", "space_group": "P-6m2", "property": "relaxed structure and formation energy", "method": {"name": "r²SCAN+rVV10", "program": "dft", "known_error": "On layered crystals in our tests, it missed measured formation enthalpies by 0.08 eV per atom and volumes by 1.9% on average. Its competing phases and elements may have used any of our builds. Put on one zero, their energies agreed within 0.13 meV per atom in nine of ten, but about one magnetic run in fifty ended in another state."}, "notes": ["A learned potential took the relaxation's first steps, and DFT finished it. No distortion of lower symmetry was looked for, except any that an order of spins or orbitals brings, so the crystal may be unstable against one.", "The hull is built from a list of measured and predicted phases of these elements, in the same method. Most of those were relaxed by a learned potential and then loosely by DFT, which in a few left the potential's cell as it was.", "In our tests the cohesive energies of 22 transition metals missed by 0.4 eV per atom on average, and a compound carries its elements' errors in proportion.", "The formation energy leaves out zero-point energy, which matters with so much hydrogen.", "A label such as Nb1 counts that element's sites, in the structure's order.", "Our list of phases has no other structure of this formula, so none was compared.", "r²SCAN+rVV10 can give a metal moments that are too large, or that the real one lacks, and can choose the wrong order."], "caution": "Some of these results are doubtful; see the notes after them.", "values": {"formation_energy_eV_per_atom": -1.011, "energy_above_hull_meV_per_atom": 7, "cohesive_energy_eV_per_atom": 4.88, "band_gap_eV": 0.0, "states_at_fermi_level_per_eV_per_atom": 0.09, "unenhanced_sommerfeld_coefficient_mJ_per_K2_per_mol_of_atoms": 0.21, "density_g_per_cm3": 4.83, "volume_Å3_per_atom": 16.6, "magnetic_order": "antiferromagnetic", "kind_of_order_is_decided_in_this_method": true, "net_moment_μB_per_formula_unit": 0.0, "dimensions_of_bonding": 2, "is_polar": false, "nearest_neighbours_Å": {"Nb–H": 1.94, "Nb–S": 2.48, "H–Se": 2.59}, "neighbours": {"Nb1": "3 H at 1.94 Å and 6 S at 2.53 Å", "Nb2": "6 S at 2.48 Å and 6 Nb at 3.35 Å [NbS₆ trigonal prism]", "Nb3": "3 H at 1.94 Å, 3 S at 2.52 Å and 3 Se at 2.64 Å", "H1 and H2": "3 Nb at 1.94 Å", "Se": "3 H at 2.59 Å and 3 Nb at 2.64 Å", "S1 and S2": "3 Nb at 2.52 to 2.53 Å", "S3": "3 Nb at 2.48 Å"}, "lowest_mixture_of_other_formulas": [{"formula": "Nb2HS4", "space_group": "Cm", "share_of_atoms": 0.467, "formation_energy_eV_per_atom": -1.107, "structure_is_from": "our own calculations"}, {"formula": "NbHS2", "space_group": "R3m", "share_of_atoms": 0.267, "formation_energy_eV_per_atom": -0.999, "structure_is_from": "Alexandria"}, {"formula": "NbHSe2", "space_group": "R3m", "share_of_atoms": 0.267, "formation_energy_eV_per_atom": -0.883, "structure_is_from": "Alexandria"}], "energy_above_that_mixture_meV_per_atom": 7}, "structure": {"cell": {"a": 3.355, "c": 25.546}, "sites": [["Nb", "1a", 0, 0, 0], ["Nb", "1b", 0, 0, 0.5], ["Nb", "2h", "1/3", "2/3", 0.2465], ["H", "1e", "2/3", "1/3", 0], ["H", "2i", "2/3", "1/3", 0.2494], ["Se", "2g", 0, 0, 0.3166], ["S", "2g", 0, 0, 0.1836], ["S", "2h", "1/3", "2/3", 0.0637], ["S", "2h", "1/3", "2/3", 0.4391]], "relaxed_in": "r²SCAN+rVV10", "before_relaxation": {"source": "a calculated one, made by putting other elements into a structure from the Materials Project or the Crystallography Open Database and relaxing it with the learned potential PET-OMat", "space_group": "P-6m2", "cell": {"a": 3.378, "c": 29.234}, "sites": [["Nb", "1a", 0, 0, 0], ["Nb", "1b", 0, 0, 0.5], ["Nb", "2h", "1/3", "2/3", 0.2358], ["H", "1e", "2/3", "1/3", 0], ["H", "2i", "2/3", "1/3", 0.2386], ["Se", "2g", 0, 0, 0.2979], ["S", "2g", 0, 0, 0.1805], ["S", "2h", "1/3", "2/3", 0.0562], ["S", "2h", "1/3", "2/3", 0.4466]]}}, "notes_on_the_results": {"notes": ["The states at the Fermi level are averaged over about 0.1 eV. Its bands overlap so little that this average may be what gives it most of them, so they and the Sommerfeld coefficient are only rough.", "The crystal's relaxation moved far from the starting structure.", "Through its 3 H and 6 S, Nb1 shares faces with 6 Nb. Through its 6 S, Nb2 shares edges with 6 Nb. Through its 3 H, 3 Se and 3 S, Nb3 shares faces with 6 Nb.", "The strongest bonds, judged by their lengths, form layers, and the shortest contact between those is S–S at 3.63 Å.", "The formation energy is relative to bcc Nb, H₂ molecules, trigonal Se and orthorhombic S₈.", "In its magnetic order, a distortion shifts atoms by up to 0.02 Å, which is averaged out in the structure that is given.", "Any gap is under 0.05 eV, as the valence and conduction bands touch or nearly do. They are at most 0.02 eV apart.", "Its bands, in r²SCAN+rVV10, touch or overlap only slightly, and that functional can close a real gap."]}, "run_times": {"relaxation_and_ground_state": ["The learned potential PET-MAD, first guess at the structure, which DFT may not use (15 atoms): 14 s on 4 vCPUs (AMD EPYC).", "r²SCAN+rVV10 single point, 6 runs (15 atoms): from 20 s to 36 s (both of those: 64 k-points, spin-polarised, light settings) on 4 vCPUs (Intel Xeon), summing to 2.9 min.", "r²SCAN+rVV10 single point, 14 runs (spin-polarised, light settings): from 11 s (15 atoms, 216 k-points) to 2.2 min (60 atoms, 72 k-points) on 16 vCPUs, summing to 10 min.", "r²SCAN+rVV10 relaxation, 7 runs (spin-polarised): from 18 s (15 atoms, 242 k-points, 2 steps) to 3.8 min (60 atoms, 128 k-points, 2 steps) on 16 vCPUs (Intel Xeon), summing to 12 min.", "r²SCAN+rVV10 single point, with its SCF unconverged (60 atoms, 72 k-points, spin-polarised, light settings): 23 min on 16 vCPUs (Intel Xeon).", "r²SCAN+rVV10 single point (60 atoms, 72 k-points, spin-polarised, light settings): 7.8 min on 32 vCPUs (Intel Xeon).", "r²SCAN+rVV10 single point with band energies, 3 runs (60 atoms, 128 k-points, spin-polarised): from 4.5 min (bands at 15 k-points) to 8.5 min (bands at 76 k-points) on 16 vCPUs (Intel Xeon), summing to 18 min.", "Together these used 21 vCPU-hours."]}}